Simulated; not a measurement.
{"formula": "Pd5Cu2Ag2", "space_group": "P-1", "property": "optical response and colour of a metal", "method": {"name": "r²SCAN", "program": "dft", "known_error": "In our tests on 21 metals, its reflectance near 633 nm missed the measured one by 4 percentage points in the median, but by 19 to 28 in copper, TiN and AuAl₂, and in an earlier test by 38 in VN."}, "notes": ["The spectrum is that of independent particles, without local fields or spin–orbit coupling. The free electrons' damping isn't calculated, but taken as 0.1 eV. The transitions between bands are smeared by 0.1 eV, and their lifetimes, which would smooth peaks and dips, are left out.", "A reflectance is a flat surface's at normal incidence, and the colour is that of its mirror reflection in daylight. They and ε are means over polarisations. The film is free-standing and has that mean ε, and the sunlight is AM1.5G. The sphere is far smaller than the wavelength, and a value for a range is a mean over photon energy.", "r²SCAN puts the filled d bands of Cu and Ag too high, so any transitions from them begin too low, in a true metal by some tenths of an eV.", "The lowest plasmon is taken as the first energy at which ε₁ rises through zero with an ε₂ under 2, or under 5 if that zero is sharp."], "structure": {"cell": {"a": 4.735, "b": 4.773, "c": 6.199, "alpha": 74.45, "beta": 81.65, "gamma": 81.17}, "sites": [["Pd", "1a", 0, 0, 0], ["Pd", "2i", 0.2292, 0.1215, 0.55], ["Pd", "2i", 0.4468, 0.22, 0.1089], ["Cu", "2i", 0.3308, 0.6767, 0.3279], ["Ag", "2i", 0.1179, 0.5563, 0.7678]], "relaxed_in": "r²SCAN", "starting_structure": "a calculated one from the Alexandria database"}, "values": {"unscreened_plasma_energy_of_free_electrons_eV": 4.52, "least_unscreened_plasma_energy_over_polarisations_eV": 3.87, "polarisation_of_plasmon_and_onset": "in the direction in which the crystal conducts best", "lowest_plasmon_eV": null, "interband_onset_eV": null, "reflectance_percent": {"450 nm": 55, "550 nm": 60, "633 nm": 63, "650 nm": 64}, "permittivity_at_633_nm": {"ε1": -8.7, "ε2": 18}, "interband_ε2": {"0.5 eV": 77, "0.75 eV": 49, "1 eV": 43, "1.25 eV": 32, "1.5 eV": 25, "2 eV": 17, "3 eV": 10, "5 eV": 5.3}, "plasmonic_quality_−ε1/ε2_at_633_nm": 0.48, "colour_CIELAB": {"L*": 82, "a*": 1, "b*": 5, "C*": 5}, "sunlight_absorbed_by_an_opaque_piece_percent": 34, "daylight_through_a_10_nm_film_percent": 27, "width_of_hyperbolic_range_eV": 0.0, "absorption_of_a_small_sphere_in_water_um2_per_um3": {"400 to 700 nm": 20, "700 to 1350 nm": 4.5}, "mean_interband_ε2_from_800_to_2500_nm": 42}, "ground_state": {"method": "r²SCAN", "program": "dft", "energy_above_hull_meV_per_atom": 44, "magnetic_order": "none"}, "notes_on_the_results": {"notes": ["The free electrons' plasma energy is 4.52 eV (4.9 at 35° from c, 4.7 at 27° from b and 3.9 at 10° from a). The plasmon is given for light polarised in the direction in which the crystal conducts best. That polarisation's ε₁ first rises through zero at 7.21 eV, but with an ε₂ of 2.3 that is too damped to count as a plasmon. With such a loss a zero counts only if its width is under a fifth of its energy, and this one's width is 4.24 eV. That polarisation has no plasmon up to 24 eV.", "For light polarised in the direction in which the crystal conducts best, the ε₂ of the transitions between bands is already over 1 at 0.3 eV, the lowest energy that is looked at, so no onset is given.", "The absorption of a small sphere of it in water has no strong, clear peak between 0.5 and 5 eV, but rises to 95 μm² per μm³ by 5 eV. The sphere's plasmon needs ε₁ near −3.5 and a small ε₂.", "From 7.09 eV to 7.29 eV, ε₁ is negative for one polarisation and positive for another. But to count as hyperbolic it has to be larger in size than ε₂ in both, and no such range is 0.05 eV wide. Within that stretch it comes nearest at 7.19 eV, where ε is −0.12 + 2.2i at 24° from b and 0.12 + 2.3i at 40° from a."]}, "run_times": {"this_property": ["r²SCAN single point with independent-particle optics (9 atoms, 486 k-points, 151 bands, k·p interpolation between the k-points): 2.9 min on 16 vCPUs (Intel Xeon)."]}}